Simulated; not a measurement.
{"formula": "InTaSe2", "space_group": "P-6m2", "property": "orbital make-up of the electronic states", "method": {"name": "r²SCAN, with Löwdin's projections of the states", "program": "our DFT code", "known_error": "In our tests on 61 crystals, our DFT code and VASP agreed within 0.05 eV on a centre and 1 point on a share nine times in ten, but another choice of orbitals often changes a share by 10 to 60% of itself, and typically moves a centre by 0.1 eV, or by 0.3 for an early metal's d and 0.7 for a metal's p."}, "notes": ["Our DFT code projects the states on free atoms' orbitals, made orthogonal by Löwdin's method, and our own script averages over energy, so counts and shares are approximate.", "A shell's centre is the mean energy of the middle 80% of its filled states, over all its element's atoms, and its marks are the means around their 10% and 90% points. Its count includes its share of the bonds, so a formally empty shell has one too.", "Energies are from the Fermi level, and states are counted down to −17 eV. A shell may have gaps between its marks, so its centre is a mean and needn't be a level. Weight in a distant band can pull a mark far out, and the centre too.", "Densities of states are of both spins, and are converged to about 5%, except beside narrow peaks and in dips. Those at the Fermi level are averaged over about 0.1 eV, so beside a steep edge they take in its tail.", "The rest of the states lies in shells that aren't named, such as most elements' outer s, or in no orbital, as between the atoms. Most metals' empty p shells aren't projected on, so their neighbours' counts and shares take in part of that weight.", "These states are calculated without spin–orbit coupling, which would split In 5p, Se 4p and Ta 5d.", "The remaining notes are on the crystal's structure and ground state.", "A crystal with this formula and space group has been made, but this one began from another, predicted structure, and needn't have the same arrangement of atoms."], "values": {"filled_shells": {"In 5s": {"electrons_per_atom": 1.5, "centre_eV": -4.32, "lower_mark_eV": -7.2, "upper_mark_eV": -2.0}, "In 5p": {"electrons_per_atom": 1.4, "centre_eV": null, "lower_mark_eV": null, "upper_mark_eV": -0.2}, "Ta 5d": {"electrons_per_atom": 4.0, "centre_eV": -2.79, "lower_mark_eV": null, "upper_mark_eV": -0.3}, "Se 4p": {"electrons_per_atom": 4.4, "centre_eV": -3.55, "lower_mark_eV": -5.8, "upper_mark_eV": -1.7}}, "states_at_the_fermi_level_per_eV_per_atom": 0.49, "mean_states_per_eV_per_atom_in_ranges_from_the_fermi_level": {"−1.5 to 0 eV": 0.37, "−0.3 to 0 eV": 0.64, "0 to 0.3 eV": 0.39, "0 to 1.5 eV": 0.24}, "shares_at_the_fermi_level_percent": {"Ta 5d": 45, "In 5p": 29, "Se 4p": 15, "In 5s": 5, "the rest": 6}, "states_at_the_fermi_level_per_eV_per_atom_of_its_element": {"In 5s": 0.11, "In 5p": 0.58, "Ta 5d": 0.89, "Se 4p": 0.14}}, "structure": {"cell": {"a": 3.433, "c": 9.054}, "sites": [["In", "1a", 0, 0, 0], ["Ta", "1d", "1/3", "2/3", 0.5], ["Se", "2i", "2/3", "1/3", 0.3152]], "relaxed_in": "r²SCAN", "starting_structure": "a calculated one from the Alexandria database"}, "ground_state": {"method": "r²SCAN", "program": "our DFT code", "energy_above_hull_meV_per_atom": 32, "magnetic_order": "none"}, "notes_on_the_results": {"notes": ["Part of In 5p lies far down, among the s bands, which pull its lower mark down to −10.0 eV, and can pull its centre too, which comes out at −3.63 eV, so neither is given as a value.", "Part of Ta 5d lies far down, among the s bands, which pull its lower mark down to −8.6 eV, so that isn't given as a value.", "Within 1.5 eV of the Fermi level the density of states, per eV and atom and averaged over about 0.1 eV, is highest (0.82) at −0.30 eV. It stays above half of that from −0.62 to +0.08 eV. Within 1.5 eV of the Fermi level it is lowest (0.057) at −1.10 eV.", "The remaining notes are on the crystal's structure and ground state.", "The crystal lies 32 meV per atom above another structure of this formula, one from the Materials Project in space group P-6m2 too but with its atoms arranged differently."]}, "run_times": {"this_property": ["Our DFT code, r²SCAN single point with density of states (4 atoms, 576 k-points, 3,872-point k-mesh for the density of states): 34 s on 4 vCPUs (Intel Xeon)."]}}